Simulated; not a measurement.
{"formula": "RhTi4S8", "space_group": "C2/m", "property": "band gap", "method": {"name": "HSE06, without phonons or spin–orbit coupling", "program": "dft", "known_error": "In our tests HSE06 left no gap in two magnets that are measured to have one of about 1 eV or more."}, "notes": ["The calculation keeps the crystal's symmetry, so it could miss a gap that needs orbitals or charges to order, or atoms to pair.", "Spin–orbit coupling, which is left out, can open a gap in a partly filled 4d or 5d shell.", "An atomic sphere holds only a third to three quarters of a 4d or 5d ion's spin."], "caution": "Some of these results are doubtful; see the notes after them.", "values": {"band_gap_eV": 0.0, "sizes_of_the_largest_moments_within_atomic_spheres_μB": {"Rh": 0.51}}, "structure": {"cell": {"a": 11.423, "b": 6.856, "c": 8.148, "beta": 133.63}, "sites": [["Rh", "2a", 0, 0, 0], ["Ti", "4h", 0, 0.2603, 0.5], ["Ti", "4i", 0.2617, 0, 0.0053], ["S", "4i", 0.0311, 0, 0.3262], ["S", "4i", 0.4552, 0, 0.6661], ["S", "8j", 0.2077, 0.2449, 0.1685]], "relaxed_in": "r²SCAN", "starting_structure": "a guess, made by putting other elements into another crystal's structure, and relaxing or resizing it with learned potentials"}, "ground_state": {"method": "r²SCAN", "program": "dft", "energy_above_hull_meV_per_atom": 0, "band_gap_eV": 0.0, "magnetic_order": "ferromagnetic", "kind_of_order_is_decided_in_this_method": false}, "notes_on_the_results": {"notes": ["Neither spin has a gap at the Fermi level in HSE06.", "HSE06's run for the gap ends with other moments than the ground state's: the net moment per formula unit goes from 0.49 to 0.90 μB.", "The remaining notes are on the crystal's structure and ground state.", "The magnetic order is undecided, since the lowest states are too close to rank with confidence. DFT often gives a metal weak moments that the real one lacks, so this one's may not be real."]}, "run_times": {"this_property": ["HSE06 single point with band energies, 2 runs (13 atoms, 4×4×4 k-mesh, bands at 9 k-points, spin-polarised): 7.1 to 11 min each on 16 vCPUs (AMD EPYC).", "PBEsol+U single point, 2 runs (13 atoms, 16 k-points, spin-polarised): 10 to 13 s each on 4 vCPUs (AMD EPYC).", "PBEsol+U search for the lowest filling of the orbitals (13 atoms, 16 k-points, spin-polarised, light settings): 1.9 min on 4 vCPUs (AMD EPYC).", "Together these used 4.9 vCPU-hours."]}}